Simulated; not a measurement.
{"material": "amorphous SiO₂/largely crystalline HfO₂ with an oxide layer of Sr, at 3.6×10¹⁴ cations/cm²", "family": "thinner and thicker dipole layers between amorphous silica and largely crystalline hafnia", "design": {"dopant": "Sr", "codopant": null, "share": 50, "cations": 4}, "added_cations_1e14_per_cm2": {"Sr": 3.63}, "method": "Learned potentials made this structure. NEP89 quenched the two films, and PET-MAD relaxed them, and then, with every mass set to 25 u, melted the middle of the stack at 5000 K, held it at 3200 K for 4.5 ps, cooled it to 1400 K in 9 ps and then to 100 K, and relaxed it. r²SCAN at 500 eV (PAW, Γ point, dipole correction) then relaxed it for up to 12 steps, towards 0.12 eV/Å. Atoms tagged 0 stayed where the potentials put them, and those tagged 2 moved as one body. The undoped stacks' and crystalline oxides' values were calculated beforehand in the DFT code, with the same PAW files. A threshold shift is the vacuum step of a blank, which is the same stack with a layer of HfO₂, less this stack's. The blank's layer has as many cations as this one. What HSE06 adds to the blank is taken from a blank with eight. No cell was tested for whether bonds still join the silica to the hafnia.", "check_against_measurements": "At this dose the method failed its check. With La, Al and Y, mean shifts from the blank were 0.165 V off, where predicting no shift gives 0.166, though the three came out in the measured order. From the stack with no layer, which wasn't the check's zero, they were 0.05 V off. The measured values were interpolated or scaled from other doses, and the other elements and quantities are unchecked at this one. Measured with Sr alone, in other stacks: the most negative of five caps of unknown dose (Kirsch et al., Applied Physics Letters, 2008), whose shifts were 0.25 to 0.6 V in size (Sivasubramani et al., VLSI Symposium 2007).", "limits": "There is no silicon channel, gate metal or fixed charge, and the layer was put at the interface by hand. The potentials have no explicit long-range electrostatics. PET-MAD's energies favour large dipoles more than r²SCAN's do, so it probably exaggerates differences between layers. The slab's free faces can set its gap. The melt's height is fixed by an assumed volume for each oxide, which the added thickness mostly repeats.", "note": "This is one small glass. Its step scatters from glass to glass by 0.6 to 1.2 V, depending on the layer, so only the mean of many is a prediction. A state's shares are as the DFT code divides it among the atoms, and another division would give other shares.", "zero_of_the_shifts": "The blank only adds HfO₂ to HfO₂, which should shift nothing, yet its vacuum step lies 0.21 ± 0.05 V from that of the stack with no layer, for an unknown cause. So the zero of these shifts is unsure by about that much, and those from the blank were mostly more negative than the measured ones.", "threshold_shift_of_all_cells_V": {"mean": -0.639, "standard_error": 0.076, "cells": 128, "mean_from_the_stack_with_no_layer": -0.425}, "r2SCAN": {"vacuum_step_hafnia_less_silica_eV": -1.933, "slab_gap_eV": 2.493, "highest_filled_state_shares": {"O": 0.93, "Si": 0.07, "Hf": 0.0, "Sr": 0.0}, "lowest_empty_state_shares": {"O": 0.46, "Si": 0.0, "Hf": 0.52, "Sr": 0.02}, "threshold_shift_V": 1.125, "largest_force_left_eV_per_angstrom": 0.091, "dopants": {"Sr": {"effective_coordination_number": 5.5, "oxygen_bond_angstrom": 2.573, "share_of_its_oxygens_on_Si": 0.39, "share_of_its_oxygens_on_Hf": 0.72}}, "Si_O_Si_bridges": 46, "oxygens_on_one_Si": 4, "O_O_bonds": 0}, "HSE06_on_that_structure": {"vacuum_step_hafnia_less_silica_eV": -2.066, "slab_gap_eV": 3.597}, "structure_from_the_learned_potentials": {"cell_angstrom": [10.5, 10.5, 28.0], "elements": "O Si Si O O Si Si O O Si O O Si O O O O O Si O O O O O O O O O Si O O Si O O O Si Si O O O Si O O O Si O O Si O O Si Si Si O Si O O O O Si O O Si Si Si O Si Si O O O O Hf Hf O Hf Hf O O O Hf Hf O O O O O O O O O O Hf O O O Hf Hf Hf O O O O O O Hf O Hf O O O O O O O O O Hf Hf Hf O O O Hf O O O Hf O O Hf Hf Hf O O Hf O O Hf O O Hf O Hf Sr Sr Sr O Sr O O O", "tags": "10001011111010010011000010101010111011110000100001011100011010100010011012111211221212221212222112122111222112121122222121111112121121222211112211111111", "positions_angstrom": [[10.2, 0.052, 10.052], [2.773, 7.508, 6.192], [5.548, 6.995, 6.996], [3.584, 1.217, 7.937], [2.322, 1.817, 10.275], [3.217, 6.475, 8.702], [10.294, 4.953, 10.718], [2.4, 2.465, 12.934], [4.069, 10.392, 10.248], [4.499, 9.974, 11.75], [8.273, 2.523, 9.346], [2.497, 7.604, 7.791], [2.748, 1.13, 13.898], [8.548, 8.969, 6.034], [0.393, 4.509, 6.77], [0.176, 9.081, 12.256], [6.854, 7.806, 7.508], [10.115, 5.268, 9.133], [3.72, 1.34, 9.554], [4.476, 8.378, 11.998], [9.142, 8.653, 8.604], [6.147, 5.694, 6.234], [2.276, 0.732, 5.804], [8.913, 0.657, 7.571], [0.971, 3.902, 11.128], [10.33, 0.14, 5.426], [0.342, 1.406, 12.057], [8.212, 4.478, 7.478], [10.12, 0.012, 11.672], [4.796, 1.503, 5.654], [8.964, 4.232, 11.345], [2.027, 4.667, 6.724], [3.058, 7.048, 10.229], [8.608, 0.006, 12.22], [4.929, 2.318, 9.969], [0.05, 9.358, 9.024], [5.157, 3.946, 9.67], [3.579, 0.173, 12.871], [6.013, 10.412, 12.151], [2.072, 7.474, 12.426], [6.69, 4.342, 6.935], [7.545, 0.778, 5.31], [4.416, 7.71, 6.039], [2.776, 3.269, 6.314], [7.294, 0.598, 11.492], [5.593, 3.934, 8.077], [2.401, 5.958, 5.756], [9.656, 5.201, 7.586], [9.346, 6.672, 6.975], [7.368, 2.201, 11.783], [8.824, 0.057, 6.039], [1.529, 2.434, 11.54], [0.802, 7.78, 11.445], [0.872, 8.292, 9.921], [1.202, 10.078, 6.132], [2.55, 5.073, 8.212], [4.798, 6.534, 8.356], [10.451, 6.387, 11.478], [3.984, 4.797, 10.202], [6.364, 1.635, 6.067], [6.57, 4.316, 10.442], [6.475, 1.238, 7.65], [7.787, 3.329, 10.678], [3.366, 1.736, 6.421], [7.773, 1.135, 8.633], [0.888, 9.844, 7.722], [3.563, 6.987, 11.769], [8.456, 7.984, 7.3], [6.737, 3.186, 5.822], [4.217, 6.009, 12.821], [7.343, 0.225, 9.907], [1.851, 8.677, 5.538], [4.725, 2.929, 18.564], [4.587, 2.206, 22.264], [8.614, 2.114, 16.798], [8.3, 3.281, 18.557], [1.115, 8.45, 18.581], [2.836, 1.058, 22.688], [9.93, 2.049, 18.979], [3.07, 6.213, 15.498], [2.834, 10.123, 21.16], [6.339, 10.122, 21.159], [8.136, 4.607, 17.034], [4.586, 3.459, 20.682], [4.54, 4.354, 17.145], [6.339, 8.749, 22.629], [9.837, 8.748, 22.64], [8.098, 8.711, 20.677], [3.868, 9.38, 16.536], [2.834, 6.31, 22.689], [4.956, 7.067, 17.491], [4.587, 0.734, 20.873], [9.834, 4.868, 21.165], [8.086, 5.987, 20.869], [6.338, 1.057, 22.687], [2.768, 9.984, 18.979], [8.12, 8.79, 18.516], [4.586, 7.456, 22.261], [3.104, 6.02, 17.46], [1.078, 8.71, 20.677], [8.089, 3.461, 20.68], [9.808, 9.974, 19.042], [7.711, 7.148, 17.418], [6.652, 2.102, 18.494], [1.086, 0.738, 20.872], [2.833, 4.87, 21.167], [4.585, 5.984, 20.874], [1.199, 3.112, 18.656], [6.4, 4.588, 19.034], [6.338, 3.498, 22.635], [1.038, 1.958, 16.936], [8.089, 0.737, 20.869], [0.943, 9.726, 17.014], [1.788, 0.168, 14.756], [1.085, 3.459, 20.685], [2.832, 8.75, 22.629], [6.336, 6.309, 22.688], [8.089, 2.204, 22.262], [6.336, 4.871, 21.164], [6.32, 5.609, 17.159], [4.588, 8.709, 20.677], [6.239, 5.566, 15.193], [2.918, 7.492, 18.856], [6.722, 1.199, 16.628], [9.775, 7.544, 18.757], [6.278, 9.57, 18.956], [10.029, 4.626, 18.814], [8.088, 7.456, 22.26], [2.895, 2.085, 18.651], [9.832, 3.496, 22.638], [9.978, 0.71, 17.415], [2.791, 0.644, 16.719], [1.083, 7.458, 22.261], [4.764, 1.233, 17.31], [9.833, 6.305, 22.689], [9.837, 10.118, 21.162], [9.836, 1.053, 22.69], [1.084, 5.985, 20.873], [4.392, 8.868, 18.431], [1.129, 6.77, 17.283], [2.575, 4.657, 18.925], [9.598, 6.093, 17.309], [2.836, 3.499, 22.64], [1.086, 2.204, 22.267], [4.884, 7.587, 14.662], [4.298, 4.125, 14.43], [8.178, 4.114, 14.627], [8.164, 10.098, 16.921], [1.132, 7.707, 14.918], [9.822, 6.07, 15.382], [6.502, 2.369, 15.16], [3.534, 1.829, 15.135]]}, "structure_after_r2SCAN": {"cell_angstrom": [10.5, 10.5, 28.0], "elements": "O Si Si O O Si Si O O Si O O Si O O O O O Si O O O O O O O O O Si O O Si O O O Si Si O O O Si O O O Si O O Si O O Si Si Si O Si O O O O Si O O Si Si Si O Si Si O O O O Hf Hf O Hf Hf O O O Hf Hf O O O O O O O O O O Hf O O O Hf Hf Hf O O O O O O Hf O Hf O O O O O O O O O Hf Hf Hf O O O Hf O O O Hf O O Hf Hf Hf O O Hf O O Hf O O Hf O Hf Sr Sr Sr O Sr O O O", "tags": "10001011111010010011000010101010111011110000100001011100011010100010011012111211221212221212222112122111222112121122222121111112121121222211112211111111", "positions_angstrom": [[10.204, 0.056, 10.046], [2.773, 7.508, 6.192], [5.548, 6.995, 6.996], [3.584, 1.217, 7.937], [2.306, 1.826, 10.181], [3.217, 6.475, 8.702], [10.294, 4.986, 10.706], [2.486, 2.586, 12.768], [4.118, 10.415, 10.168], [4.536, 10.022, 11.667], [8.282, 2.528, 9.335], [2.497, 7.604, 7.791], [2.835, 1.283, 13.734], [8.548, 8.969, 6.034], [0.393, 4.509, 6.77], [0.233, 9.116, 12.257], [6.854, 7.806, 7.508], [10.115, 5.268, 9.133], [3.734, 1.368, 9.529], [4.506, 8.43, 11.891], [9.142, 8.653, 8.604], [6.147, 5.694, 6.234], [2.276, 0.732, 5.804], [8.913, 0.657, 7.571], [0.964, 3.934, 11.068], [10.33, 0.14, 5.426], [0.389, 1.443, 12.01], [8.212, 4.478, 7.478], [10.161, 0.042, 11.664], [4.796, 1.503, 5.654], [8.961, 4.27, 11.339], [2.027, 4.667, 6.724], [3.027, 7.057, 10.204], [8.647, 0.028, 12.224], [4.932, 2.341, 9.982], [0.05, 9.358, 9.024], [5.161, 3.962, 9.666], [3.576, 0.217, 12.747], [6.037, 10.44, 12.143], [2.125, 7.517, 12.393], [6.69, 4.342, 6.935], [7.545, 0.778, 5.31], [4.416, 7.71, 6.039], [2.776, 3.269, 6.314], [7.331, 0.613, 11.487], [5.593, 3.934, 8.077], [2.401, 5.958, 5.756], [9.656, 5.201, 7.586], [9.346, 6.672, 6.975], [7.39, 2.215, 11.759], [8.824, 0.057, 6.039], [1.549, 2.478, 11.441], [0.832, 7.795, 11.439], [0.87, 8.294, 9.915], [1.202, 10.078, 6.132], [2.55, 5.073, 8.212], [4.798, 6.534, 8.356], [10.471, 6.407, 11.483], [3.982, 4.804, 10.19], [6.364, 1.635, 6.067], [6.582, 4.333, 10.423], [6.475, 1.238, 7.65], [7.797, 3.343, 10.659], [3.366, 1.736, 6.421], [7.773, 1.135, 8.633], [0.888, 9.844, 7.722], [3.599, 7.033, 11.707], [8.456, 7.984, 7.3], [6.737, 3.186, 5.822], [4.348, 6.073, 12.691], [7.363, 0.222, 9.908], [1.851, 8.677, 5.538], [4.897, 3.27, 18.293], [4.778, 2.586, 21.969], [8.79, 2.477, 16.52], [8.488, 3.644, 18.271], [1.308, 8.782, 18.328], [3.027, 1.437, 22.393], [10.115, 2.416, 18.697], [3.241, 6.572, 15.267], [3.025, 10.503, 20.865], [6.53, 10.502, 20.864], [8.344, 4.977, 16.754], [4.777, 3.838, 20.387], [4.73, 4.682, 16.871], [6.53, 9.129, 22.334], [10.028, 9.128, 22.345], [8.288, 9.09, 20.382], [3.989, 9.678, 16.279], [3.025, 6.69, 22.394], [5.157, 7.414, 17.216], [4.778, 1.114, 20.578], [10.025, 5.248, 20.87], [8.277, 6.366, 20.574], [6.528, 1.437, 22.392], [2.974, 10.348, 18.689], [8.305, 9.159, 18.227], [4.777, 7.836, 21.966], [3.299, 6.376, 17.194], [1.269, 9.09, 20.382], [8.28, 3.84, 20.385], [9.97, 10.357, 18.762], [7.878, 7.506, 17.163], [6.835, 2.473, 18.215], [1.276, 1.117, 20.576], [3.024, 5.249, 20.872], [4.776, 6.364, 20.579], [1.368, 3.49, 18.366], [6.594, 4.948, 18.748], [6.529, 3.878, 22.34], [1.21, 2.325, 16.658], [8.279, 1.117, 20.574], [1.113, 10.069, 16.803], [1.803, 0.432, 14.597], [1.276, 3.839, 20.39], [3.023, 9.129, 22.334], [6.527, 6.688, 22.392], [8.279, 2.584, 21.967], [6.527, 5.25, 20.869], [6.516, 5.955, 16.893], [4.778, 9.089, 20.382], [6.444, 5.875, 14.939], [3.123, 7.847, 18.604], [6.901, 1.55, 16.368], [9.953, 7.923, 18.483], [6.472, 9.941, 18.668], [10.21, 4.994, 18.55], [8.279, 7.836, 21.965], [3.056, 2.433, 18.36], [10.023, 3.876, 22.343], [10.152, 1.076, 17.129], [2.952, 0.953, 16.562], [1.274, 7.837, 21.966], [4.952, 1.537, 17.094], [10.024, 6.684, 22.394], [10.028, 10.498, 20.867], [10.027, 1.433, 22.395], [1.275, 6.365, 20.578], [4.596, 9.203, 18.149], [1.318, 7.102, 17.064], [2.781, 4.999, 18.656], [9.778, 6.479, 17.038], [3.027, 3.879, 22.345], [1.276, 2.583, 21.972], [5.075, 7.808, 14.389], [4.553, 4.262, 14.263], [8.405, 4.512, 14.362], [8.36, 10.451, 16.623], [1.328, 8.236, 14.759], [9.976, 6.534, 15.129], [6.649, 2.76, 14.945], [3.722, 1.969, 14.899]]}, "run_times": ["melt and quench of 2 cells with the learned potential PET-MAD, 64 runs (152 atoms): 2,214 to 6,472 s each on 4 vCPUs (AMD EPYC, Intel Xeon).", "r²SCAN relaxation, 128 runs (152 atoms): 79 to 532 s each on 16 vCPUs (AMD EPYC, Intel Xeon).", "HSE06 single point, 4 runs (152 atoms): 392 to 471 s each on 16 vCPUs (AMD EPYC)."]}